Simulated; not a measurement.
{"formula": "CsCl2F", "space_group": "P4/mmm", "property": "relaxed structure and formation energy", "method": {"name": "r²SCAN+rVV10", "program": "dft"}, "notes": ["A learned potential took the relaxation's first steps, and DFT finished it. No distortion of lower symmetry was looked for, except any that an order of spins or orbitals brings, so the crystal may be unstable against one.", "The hull is built from a list of measured and predicted phases of these elements, in the same method. Most of those were relaxed by a learned potential and then loosely by DFT, which in a few left the potential's cell as it was.", "The formation energy is relative to bcc Cs, Cl₂ molecules and F₂ molecules.", "Our list of phases has no other structure of this formula, so none was compared.", "The gap of a halide in r²SCAN+rVV10 is typically 25 to 35% too narrow, by our tests."], "values": {"formation_energy_eV_per_atom": -1.62, "energy_above_hull_meV_per_atom": 12, "cohesive_energy_eV_per_atom": 2.69, "band_gap_eV": 2.87, "gap_is_direct": false, "least_direct_gap_eV": 2.92, "density_g_per_cm3": 3.14, "volume_Å3_per_atom": 29.47, "magnetic_order": "none", "dimensions_of_bonding": 3, "is_polar": false, "nearest_neighbours_Å": {"Cl–Cl": 2.07, "Cl–F": 2.4, "Cs–F": 2.93}, "neighbours": {"Cs": "4 F at 2.93 Å and 8 Cl at 3.79 Å", "Cl": "1 Cl at 2.07 Å and 4 Cs at 3.79 Å", "F": "2 Cl at 2.40 Å (180° apart) and 4 Cs at 2.93 Å"}, "lowest_mixture_of_other_formulas": [{"formula": "CsCl3", "space_group": "Pnma", "share_of_atoms": 0.5, "formation_energy_eV_per_atom": -1.332, "structure_is_by_analogy": true}, {"formula": "CsClF2", "space_group": "R-3m", "share_of_atoms": 0.5, "formation_energy_eV_per_atom": -1.932, "structure_is_from": "Alexandria"}], "energy_above_that_mixture_meV_per_atom": 12}, "structure": {"cell": {"a": 4.143, "c": 6.868}, "sites": [["Cs", "1a", 0, 0, 0], ["Cl", "2h", 0.5, 0.5, 0.3489], ["F", "1c", 0.5, 0.5, 0]], "relaxed_in": "r²SCAN+rVV10", "before_relaxation": {"source": "a calculated one, made by putting other elements into a structure from the Materials Project or the Crystallography Open Database and relaxing it with the learned potential PET-OMat", "space_group": "P4/mmm", "cell": {"a": 4.272, "c": 6.95}, "sites": [["Cs", "1a", 0, 0, 0], ["Cl", "2h", 0.5, 0.5, 0.3502], ["F", "1c", 0.5, 0.5, 0]]}}, "notes_on_the_results": {"notes": ["The relaxed crystal is itself among the listed phases, one built by analogy with a form of CsBr₂F.", "No moments survive from a start with parallel spins.", "The band gap is indirect, from R to Z. The least direct gap lies at Z."], "on_the_method": {"known_error": "On compounds with a large volume per atom in our tests, it missed measured formation enthalpies by 0.06 eV per atom and volumes by 1.7% on average. Its competing phases and elements may have used any of our builds. Put on one zero, their energies agreed within 0.13 meV per atom in nine of ten, but about one magnetic run in fifty ended in another state."}}, "run_times": {"relaxation_and_ground_state": ["r²SCAN+rVV10 single point, 2 runs (4 atoms): 9 s (384 k-points) and 13 s (72 k-points, spin-polarised) on 4 vCPUs (Intel Xeon).", "r²SCAN+rVV10 relaxation (4 atoms, 72 k-points, 6 steps): 11 s on 4 vCPUs (Intel Xeon).", "r²SCAN+rVV10 single point with band energies, 2 runs (4 atoms, 72 k-points): 6 s (bands at 22 k-points) and 8 s (bands at 65 k-points) on 4 vCPUs (Intel Xeon).", "Together these used 3.1 vCPU-minutes."]}}